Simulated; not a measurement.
{"material": "amorphous Ge₃₆As₂₀Se₄₄", "family": "selector and phase-change alloys", "design": {"base": "Se", "second": "As", "second_percent": 20, "third": "Ge", "third_percent": 36, "fourth": null, "fourth_percent": 0}, "nominal_atomic_percent": {"As": 20.0, "Ge": 36.0, "Se": 44.0}, "method": "One cell of this glass, which learned potentials quenched from the melt and DFT then relaxed. One cell's values scatter about the glass's. The melts were cooled under a load, which was chosen to bring six trial glasses near their measured densities. So fast a quench leaves more disorder than a real glass has, and the composition may really crystallise or unmix. VASP then calculated the cells in r²SCAN+rVV10 at one k-point, without spin. A cell counts as relaxed if no force is over 0.15 eV/Å. A learned potential proposes how the ions follow a strain or a field, and directions in which it slides are pinned. That can leave one cell's modulus a fifth too high. The moduli are Voigt's averages, an upper bound. Neighbours are counted within 0.4 Å of the sum of their covalent radii but not across four-membered rings, and their means are over the atoms. The mean bond length averages each kind of bond's median. The formation energy is from the elements' crystals and molecules, whose runs had their own cutoff and k-meshes, with no correction. The electrons' responses are plain r²SCAN's. The spectrum is of independent electrons on a finer mesh, with the empty bands raised by HSE06's shift. Tauc's line is fitted where α is 100,000 to 400,000 per cm. The index is at 1550 nm, from that spectrum alone. The index leaves out the defects' absorption, below the Tauc gap or under 0.25 eV in r²SCAN. A nearly gapless cell's index can be a fifth from the others'.", "check_against_measurements": {"summary": "Against measurements on chalcogenide films and glasses, this method's mean error, and its root-mean-square error in a change, were: density 3% low and 4% (32 cases, and 1 with no value); Young's modulus 14% low and 20% (32 cases); index 7% high and 11% (18 cases); dielectric constant κ 4% high and 24% (8 cases, and 2 with no value); Tauc gap 22% low and 29% (27 cases). Over amorphous materials of all sorts, they were 1% high and 2% for 50 bond lengths, and 1% high and 13% for 53 coordination numbers. Between like materials the Tauc gap did no better than predicting no change. There were too few cases to judge dielectric constant κ. No formation energy or thermal conductivity was compared.", "properties": {"density": {"bar": "met", "least_change_taken_as_resolved": "10%"}, "Young's modulus": {"bar": "missed, with an error in a change of 20%, against a bar of 13% and 44% for predicting no change", "least_change_taken_as_resolved": "22%"}, "refractive index": {"bar": "missed, with an error in a change of 11%, against a bar of 3.5% and 22% for predicting no change", "least_change_taken_as_resolved": "13%"}, "mean bond length": {"bar": "missed, with an error in a change of 2.7% among films, against a bar of 2% and 22% for predicting no change", "least_change_taken_as_resolved": "4%"}, "mean coordination number": {"bar": "missed, with an error in a change of 13% (15% among films), against a bar of 10% and 69% for predicting no change", "least_change_taken_as_resolved": "17%"}}, "failed": {"Tauc gap, between like materials": "an error in a change of 29%, against a bar of 9% and 24% for predicting no change"}}, "atoms_in_the_cell": {"As": 20, "Ge": 36, "Se": 44}, "density_g_per_cm3": 4.698, "youngs_modulus_gpa": 31.038, "mean_coordination": 2.92, "mean_bond_length_angstrom": 2.44, "formation_energy_ev_per_atom": -0.088, "bulk_modulus_gpa": 23.994, "shear_modulus_gpa": 12.083, "failures": [], "structure_from_the_learned_potential": {"cubic_cell_side_angstrom": 13.853, "positions_angstrom": {"As": [[13.395, 9.625, 4.221], [9.205, 2.152, 1.424], [8.484, 2.316, 10.255], [7.359, 11.757, 9.361], [2.464, 0.905, 8.573], [9.79, 1.777, 8.132], [11.918, 11.474, 3.534], [6.653, 6.838, 13.791], [4.309, 10.843, 3.057], [10.2, 11.516, 5.339], [4.944, 9.18, 1.393], [7.357, 4.86, 12.379], [3.756, 7.372, 2.536], [6.371, 1.663, 9.022], [7.592, 12.265, 6.944], [2.457, 3.785, 3.202], [4.824, 0.956, 2.191], [5.691, 3.983, 2.347], [10.833, 9.374, 6.451], [2.469, 1.717, 1.917]], "Ge": [[10.317, 10.318, 2.127], [13.104, 5.077, 0.228], [6.722, 8.327, 10.413], [11.721, 13.06, 6.534], [12.472, 0.713, 4.587], [3.643, 9.818, 13.056], [2.1, 13.586, 12.297], [1.769, 0.949, 6.221], [8.824, 0.586, 3.58], [4.656, 5.72, 0.961], [9.856, 5.105, 12.374], [10.206, 1.276, 13.2], [10.658, 3.91, 2.604], [0.841, 11.1, 5.7], [13.467, 10.447, 13.17], [1.556, 7.842, 1.58], [13.283, 6.66, 10.929], [3.455, 5.812, 7.586], [4.567, 13.715, 12.006], [5.287, 12.007, 5.853], [9.047, 8.294, 5.162], [4.365, 2.409, 7.742], [7.436, 3.648, 0.683], [12.35, 3.07, 8.441], [2.983, 2.715, 13.561], [13.791, 5.851, 7.735], [0.003, 4.226, 3.747], [6.894, 6.848, 6.858], [10.109, 11.712, 12.928], [1.85, 9.252, 8.581], [2.785, 11.014, 10.312], [4.98, 0.505, 4.64], [5.59, 13.363, 9.824], [4.139, 12.613, 1.419], [7.707, 0.823, 7.15], [10.44, 8.76, 10.428]], "Se": [[5.13, 5.575, 5.934], [8.808, 5.996, 5.788], [6.472, 11.765, 3.666], [0.347, 4.615, 9.746], [5.072, 7.674, 12.038], [1.798, 13.038, 4.595], [8.765, 11.817, 1.223], [7.029, 1.903, 5.049], [1.375, 8.353, 13.101], [5.096, 2.104, 12.554], [3.335, 2.59, 5.196], [13.446, 8.047, 8.627], [13.523, 11.814, 7.594], [9.434, 9.482, 8.386], [11.234, 9.517, 0.066], [12.864, 2.997, 1.703], [2.573, 9.611, 6.34], [10.437, 2.128, 4.723], [0.782, 12.357, 10.801], [7.69, 5.352, 2.434], [13.683, 2.301, 6.161], [11.152, 3.097, 11.875], [10.786, 13.562, 8.723], [12.361, 10.12, 10.875], [13.586, 6.497, 2.297], [6.859, 9.003, 5.868], [3.691, 12.69, 8.425], [11.853, 13.515, 13.532], [3.395, 7.55, 9.189], [3.658, 4.153, 9.216], [1.902, 12.431, 0.515], [1.604, 5.816, 6.087], [2.869, 5.062, 13.335], [1.231, 1.919, 12.165], [9.383, 8.24, 2.838], [5.636, 12.148, 13.422], [11.761, 4.985, 6.992], [7.119, 6.334, 9.188], [5.715, 10.012, 9.093], [0.985, 10.039, 2.371], [8.52, 9.009, 11.838], [10.738, 5.957, 0.506], [8.493, 0.415, 11.716], [10.762, 6.291, 10.34]]}}, "structure_relaxed_by_dft": {"cubic_cell_side_angstrom": 13.893, "positions_angstrom": {"As": [[13.444, 9.522, 4.238], [9.304, 2.075, 1.195], [9.1, 2.606, 10.023], [7.151, 12.342, 9.378], [1.861, 0.51, 8.618], [10.08, 1.761, 7.848], [11.913, 11.348, 3.574], [6.816, 6.872, 13.67], [4.435, 10.868, 3.046], [10.186, 11.457, 5.355], [5.13, 9.251, 1.346], [7.564, 4.831, 12.335], [3.903, 7.447, 2.426], [6.835, 2.415, 9.124], [7.563, 12.714, 6.971], [2.563, 3.759, 3.422], [4.846, 1.052, 2.294], [5.834, 4.016, 2.238], [10.751, 9.313, 6.452], [2.458, 1.739, 2.08]], "Ge": [[10.278, 10.311, 2.136], [13.198, 5.059, 0.357], [6.703, 8.658, 10.364], [11.906, 12.885, 6.414], [12.682, 0.189, 4.177], [3.869, 9.941, 13.051], [2.216, 13.638, 12.364], [1.539, 0.796, 6.205], [8.354, 0.234, 2.846], [4.776, 5.756, 0.845], [10.061, 5.208, 12.51], [10.542, 1.449, 13.074], [10.674, 3.385, 2.928], [0.869, 10.915, 5.782], [13.639, 10.589, 13.077], [1.655, 7.899, 1.509], [13.291, 6.86, 11.027], [3.397, 5.494, 7.901], [4.67, 0.028, 11.933], [5.276, 12.299, 5.934], [8.876, 8.312, 5.203], [4.004, 1.744, 8.136], [7.604, 3.7, 0.617], [12.447, 2.778, 8.063], [2.918, 2.763, 13.737], [13.729, 5.702, 7.997], [0.068, 4.26, 3.841], [6.768, 6.853, 6.928], [10.255, 11.966, 13.0], [1.753, 9.049, 8.639], [2.654, 10.92, 10.278], [5.052, 0.746, 4.777], [5.508, 0.315, 9.62], [4.328, 12.708, 1.437], [7.664, 1.246, 7.128], [10.373, 8.895, 10.443]], "Se": [[5.06, 5.389, 6.206], [8.677, 6.01, 5.798], [6.563, 11.635, 3.881], [0.273, 4.721, 10.087], [5.147, 7.78, 12.021], [1.748, 12.879, 4.632], [8.8, 11.994, 1.305], [6.943, 2.247, 5.073], [1.626, 8.553, 13.058], [5.053, 2.207, 12.781], [3.276, 2.46, 5.496], [13.337, 7.974, 8.643], [13.463, 11.489, 7.646], [9.389, 9.685, 8.408], [11.142, 9.723, 0.011], [12.963, 2.938, 1.863], [2.507, 9.315, 6.356], [10.33, 1.092, 4.256], [0.714, 12.327, 11.041], [7.825, 5.426, 2.334], [13.503, 2.163, 5.715], [11.609, 3.346, 12.059], [10.887, 13.548, 8.531], [12.246, 10.296, 10.872], [13.773, 6.563, 2.363], [6.678, 8.999, 5.908], [3.177, 12.427, 8.361], [12.027, 13.642, 13.755], [3.317, 7.365, 9.365], [3.497, 3.736, 9.472], [2.083, 12.51, 0.57], [1.536, 5.535, 6.384], [2.82, 5.127, 13.471], [1.202, 1.891, 12.318], [9.136, 8.354, 2.837], [5.805, 12.4, 13.429], [11.714, 4.926, 7.108], [7.022, 6.551, 9.279], [5.649, 10.411, 9.141], [1.083, 10.046, 2.466], [8.472, 9.328, 11.82], [10.899, 6.078, 0.61], [8.983, 0.656, 11.415], [10.756, 6.455, 10.417]]}}, "run_times": ["melt and quench on a learned NEP in LAMMPS, and an anneal on PET-MAD-S 1.6, 6 runs (100 atoms): 1,177 to 1,330 s each on 4 vCPUs (AMD EPYC).", "r²SCAN+rVV10 relaxation in VASP, 6 runs (100 atoms): 606 to 2,487 s each on 16 vCPUs (AMD EPYC, Intel Xeon).", "r²SCAN response to a field in VASP, 4 runs (100 atoms): 1,177 to 3,883 s each on 16 vCPUs (AMD EPYC, Intel Xeon).", "r²SCAN+rVV10 force constants in VASP, 4 runs (100 atoms): 424 to 867 s each on 16 vCPUs (AMD EPYC, Intel Xeon).", "r²SCAN+rVV10 elastic constants in VASP, 6 runs (100 atoms): 800 to 2,831 s each on 16 vCPUs (AMD EPYC, Intel Xeon).", "HSE06 levels in VASP, 4 runs (100 atoms): 157 to 226 s each on 16 vCPUs (AMD EPYC, Intel Xeon).", "r²SCAN optical spectrum in VASP, 4 runs (100 atoms): 407 to 798 s each on 16 vCPUs (AMD EPYC, Intel Xeon)."]}